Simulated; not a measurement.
{"formula": "BaPdBi2", "space_group": "Cmcm", "property": "relaxed structure and formation energy", "method": {"name": "r²SCAN+rVV10", "program": "our DFT code", "known_error": "On compounds with a large volume per atom in our tests, it missed measured formation enthalpies by 0.06 eV per atom and volumes by 1.7% on average. Its competing phases and elements may have used one too. Put on one zero, their energies agreed within 0.13 meV per atom in nine of ten, but about one magnetic run in fifty ended in another state."}, "notes": ["A learned potential took the relaxation's first steps, and DFT finished it. No distortion of lower symmetry was looked for, except any that an order of spins or orbitals brings, so the crystal may be unstable against one.", "The values with spin–orbit coupling rest on a further run, with no atom moved. All the others leave it out. In our tests on six compounds, our DFT code and VASP differed by 0.01 eV per atom on average in the coupling's effect on the formation energy.", "The hull is built from a list of measured and predicted phases of these elements, in the same method. Most of those were relaxed by a learned potential and then loosely by DFT, which in a few left the potential's cell as it was.", "In our tests the cohesive energies of 22 transition metals missed by 0.4 eV per atom on average, and a compound carries its elements' errors in proportion.", "Without spin–orbit coupling, which lowers free atoms of Tl, Pb, Bi and Po, the cohesive energy is too high.", "The states at the Fermi level are averaged over about 0.1 eV.", "A label such as Bi1 counts that element's sites, in the structure's order.", "Our list of phases has no other structure of this formula, so none was compared."], "values": {"formation_energy_eV_per_atom": -0.763, "energy_above_hull_meV_per_atom": 0, "cohesive_energy_eV_per_atom": 3.7, "band_gap_eV": 0.0, "states_at_fermi_level_per_eV_per_atom": 0.32, "unenhanced_sommerfeld_coefficient_mJ_per_K2_per_mol_of_atoms": 0.76, "density_g_per_cm3": 9.0, "volume_Å3_per_atom": 30.53, "magnetic_order": "none", "formation_energy_with_spin_orbit_eV_per_atom": -0.745, "band_gap_with_spin_orbit_eV": 0.0, "states_at_fermi_level_with_spin_orbit_per_eV_per_atom": 0.35, "dimensions_of_bonding": 3, "is_polar": false, "nearest_neighbours_Å": {"Pd–Bi": 2.72, "Ba–Bi": 3.68}, "neighbours": {"Ba": "10 Bi at 3.68 to 3.83 Å and 5 Pd (4 at 3.89 and 1 at 3.92 Å)", "Pd": "5 Bi (1 at 2.72, 2 at 2.79 and 2 at 2.81 Å) and 5 Ba (4 at 3.89 and 1 at 3.92 Å)", "Bi1": "1 Pd at 2.72 Å, 2 Bi at 3.08 Å and 6 Ba (4 at 3.77 and 2 at 3.83 Å)", "Bi2": "4 Pd (2 at 2.79 and 2 at 2.81 Å), 4 Bi at 3.58 Å and 4 Ba (2 at 3.68 and 2 at 3.76 Å)"}, "lowest_mixture_of_other_formulas": [{"formula": "BaPd2Bi2", "space_group": "P2_1/m", "share_of_atoms": 0.625, "formation_energy_eV_per_atom": -0.706, "structure_is_from": "the Materials Project"}, {"formula": "BaBi2", "space_group": "P2_1/m", "share_of_atoms": 0.375, "formation_energy_eV_per_atom": -0.817, "structure_is_by_analogy": true}], "energy_above_that_mixture_meV_per_atom": -15}, "structure": {"cell": {"a": 5.007, "b": 19.07, "c": 5.115}, "sites": [["Ba", "4c", 0, 0.1072, 0.25], ["Pd", "4c", 0, 0.3127, 0.25], ["Bi", "4c", 0, 0.4552, 0.25], ["Bi", "4c", 0, 0.7483, 0.25]], "relaxed_in": "r²SCAN+rVV10", "before_relaxation": {"source": "a calculated one from the Alexandria database", "space_group": "Cmcm", "cell": {"a": 5.048, "b": 19.355, "c": 5.203}, "sites": [["Ba", "4c", 0, 0.1072, 0.25], ["Pd", "4c", 0, 0.3136, 0.25], ["Bi", "4c", 0, 0.456, 0.25], ["Bi", "4c", 0, 0.748, 0.25]]}}, "notes_on_the_results": {"notes": ["The formation energy is relative to bcc Ba, fcc Pd (ferromagnetic in r²SCAN+rVV10, unlike the real metal; the moments lower it by about 10 meV per atom) and rhombohedral Bi.", "The relaxed crystal is itself among the listed phases, one built by analogy with a form of BaPdSb₂.", "No moments survive from a start with parallel spins."]}, "run_times": {"relaxation_and_ground_state": ["The learned potential PET-MAD, first guess at the structure, which DFT may not use (8 atoms): 21 s on 4 vCPUs (AMD EPYC).", "Our DFT code, r²SCAN+rVV10 single point, 2 runs (8 atoms): 13 s (189 k-points, light settings) and 19 s (48 k-points, spin-polarised) on 4 vCPUs (AMD EPYC).", "Our DFT code, r²SCAN+rVV10 single point, 2 runs (8 atoms): 8 s (189 k-points, spin-polarised, light settings) and 12 s (384 k-points) on 16 vCPUs (AMD EPYC).", "Our DFT code, r²SCAN+rVV10 relaxation, 2 runs (8 atoms, 5 steps): 15 s (160 k-points) and 17 s (384 k-points) on 16 vCPUs (AMD EPYC).", "Our DFT code, r²SCAN+rVV10 single point with band energies (8 atoms, 216 k-points, bands at 186 k-points): 12 s on 16 vCPUs (AMD EPYC).", "Our DFT code, r²SCAN+rVV10 single point with density of states (8 atoms, 72 k-points, 576-point k-mesh for the density of states): 14 s on 16 vCPUs (AMD EPYC).", "Our DFT code, r²SCAN+rVV10+SOC single point with density of states (8 atoms, 72 k-points, 576-point k-mesh for the density of states): 25 s on 16 vCPUs (AMD EPYC).", "Together these used 31 vCPU-minutes."]}}